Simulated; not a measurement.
{"formula": "Ti3Ru2", "space_group": "P4/mmm", "property": "orbital make-up of the electronic states", "method": {"name": "r²SCAN, with Löwdin's projections of the states", "program": "our DFT code", "known_error": "In our tests on 61 crystals, our DFT code and VASP agreed within 0.05 eV on a centre and 1 point on a share nine times in ten, but another choice of orbitals often changes a share by 10 to 60% of itself, and typically moves a centre by 0.1 eV, or by 0.3 for an early metal's d and 0.7 for a metal's p."}, "notes": ["Our DFT code projects the states on free atoms' orbitals, made orthogonal by Löwdin's method, and our own script averages over energy, so counts and shares are approximate.", "A shell's centre is the mean energy of the middle 80% of its filled states, over all its element's atoms, and its marks are the means around their 10% and 90% points. Its count includes its share of the bonds, so a formally empty shell has one too.", "Energies are from the Fermi level, and states are counted down to −12 eV, or −17 for Ti 3d. A shell may have gaps between its marks, so its centre is a mean and needn't be a level. Weight in a distant band can pull a mark far out, and the centre too.", "Densities of states are of both spins, and are converged to about 5%, except beside narrow peaks and in dips. Those at the Fermi level are averaged over about 0.1 eV, so beside a steep edge they take in its tail.", "The rest of the states lies in shells that aren't named, such as most elements' outer s, or in no orbital, as between the atoms. Most metals' empty p shells aren't projected on, so their neighbours' counts and shares take in part of that weight."], "caution": "The crystal's structure or ground state is in some doubt; see the notes after the results.", "structure": {"cell": {"a": 3.066, "c": 15.89}, "sites": [["Ti", "1a", 0, 0, 0], ["Ti", "1d", 0.5, 0.5, 0.5], ["Ti", "2g", 0, 0, 0.1932], ["Ti", "2g", 0, 0, 0.3845], ["Ru", "2h", 0.5, 0.5, 0.0964], ["Ru", "2h", 0.5, 0.5, 0.2901]], "relaxed_in": "r²SCAN", "starting_structure": "a calculated one from the Alexandria database"}, "values": {"filled_shells": {"Ti 3d": {"electrons_per_atom": 2.8, "centre_eV": -2.04, "lower_mark_eV": -4.2, "upper_mark_eV": -0.4}, "Ru 4d": {"electrons_per_atom": 7.4, "centre_eV": -2.94, "lower_mark_eV": -4.4, "upper_mark_eV": -1.5}}, "states_at_the_fermi_level_per_eV_per_atom": 0.63, "mean_states_per_eV_per_atom_in_ranges_from_the_fermi_level": {"−1.5 to 0 eV": 0.79, "−0.3 to 0 eV": 0.56, "0 to 0.3 eV": 0.56, "0 to 1.5 eV": 1.1}, "shares_at_the_fermi_level_percent": {"Ti 3d": 74, "Ru 4d": 10, "the rest": 16}, "states_at_the_fermi_level_per_eV_per_atom_of_its_element": {"Ti 3d": 0.78, "Ru 4d": 0.15}}, "ground_state": {"method": "r²SCAN", "program": "our DFT code", "energy_above_hull_meV_per_atom": 25, "magnetic_order": "none"}, "notes_on_the_results": {"notes": ["Within 1.5 eV of the Fermi level the density of states, per eV and atom and averaged over about 0.1 eV, is highest (2.30) at +1.20 eV. Within 1.5 eV of the Fermi level it is lowest (0.40) at +0.45 eV.", "The remaining notes are on the crystal's structure and ground state.", "The crystal lies 25 meV per atom above another structure of this formula, one from our own calculations in space group I4/mmm."]}, "run_times": {"this_property": ["Our DFT code, r²SCAN single point with density of states (10 atoms, 432 k-points, 2,205-point k-mesh for the density of states): 19 s on 16 vCPUs (AMD EPYC)."]}}